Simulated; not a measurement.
{"formula": "Cs2Sc2TeSe3", "space_group": "P3m1", "property": "electric field gradients and quadrupole couplings", "method": {"name": "r²SCAN+rVV10", "program": "dft", "known_error": "In our tests on 74 crystals, 83 quadrupole couplings of various elements lay typically 10% from the measured ones, and within 25% four times in five, though small ones can be far off."}, "notes": ["The gradients are for atoms at rest. Vzz is the tensor's principal value of largest size. A coupling is the size of eQVzz/h, for the isotope's tabulated quadrupole moment Q (Stone, IAEA, INDC(NDS)-0833, 2021). A site's number counts its element's sites in the structure's order.", "Spin–orbit coupling is left out, which can move the gradients at and beside Te. In our tests it moved some heavy elements' by next to nothing, and Bi's in Bi₂Se₃ by over half.", "The remaining notes are on the crystal's structure and ground state.", "Without spin–orbit coupling, a narrow gap in r²SCAN+rVV10 of a compound of Sb, Te, Hg or Tl can be too wide as well as too narrow.", "With spin–orbit coupling a gap in r²SCAN+rVV10 is usually too narrow, so it needn't be nearer the real one than the gap without."], "structure": {"cell": {"a": 4.083, "c": 16.743}, "sites": [["Cs", "1a", 0, 0, 0], ["Cs", "1b", "1/3", "2/3", 0.4861], ["Sc", "1c", "2/3", "1/3", 0.2433], ["Sc", "1c", "2/3", "1/3", 0.7586], ["Te", "1a", 0, 0, 0.6562], ["Se", "1a", 0, 0, 0.3295], ["Se", "1b", "1/3", "2/3", 0.1574], ["Se", "1b", "1/3", "2/3", 0.8431]], "relaxed_in": "r²SCAN+rVV10", "starting_structure": "a calculated one from the Open Quantum Materials Database"}, "values": {"sites": {"Cs1": {"Vzz_1e21_V_per_m2": -17.2, "asymmetry": 0.0, "isotope": "133Cs", "quadrupole_coupling_size_MHz": 1.43, "highest_NQR_line_MHz": 0.306}, "Cs2": {"Vzz_1e21_V_per_m2": -17.3, "asymmetry": 0.0, "isotope": "133Cs", "quadrupole_coupling_size_MHz": 1.43, "highest_NQR_line_MHz": 0.307}, "Sc1": {"Vzz_1e21_V_per_m2": 0.69, "asymmetry": 0.0, "Vzz_axis": "along c", "isotope": "45Sc", "quadrupole_coupling_size_MHz": 3.65, "highest_NQR_line_MHz": 0.782}, "Sc2": {"Vzz_1e21_V_per_m2": -0.015, "asymmetry": 0.0, "Vzz_axis": "along c", "isotope": "45Sc", "quadrupole_coupling_size_MHz": 0.079, "highest_NQR_line_MHz": 0.017}, "Te": {"Vzz_1e21_V_per_m2": 0.42, "asymmetry": 0.0}, "Se1": {"Vzz_1e21_V_per_m2": -2.36, "asymmetry": 0.0}, "Se2": {"Vzz_1e21_V_per_m2": -2.39, "asymmetry": 0.0}, "Se3": {"Vzz_1e21_V_per_m2": -1.14, "asymmetry": 0.0}}}, "ground_state": {"method": "r²SCAN+rVV10", "program": "dft", "energy_above_hull_meV_per_atom": 12, "magnetic_order": "none"}, "run_times": {"this_property": ["r²SCAN+rVV10 single point with electric field gradients (8 atoms, 225 k-points): 35 s on 4 vCPUs (Intel Xeon)."]}}